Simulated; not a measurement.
{"formula": "Sc6Sn2Si", "space_group": "P-62m", "property": "orbital make-up of the electronic states", "method": {"name": "r²SCAN, with Löwdin's projections of the states", "program": "our DFT code", "known_error": "In our tests on 61 crystals, our DFT code and VASP agreed within 0.05 eV on a centre and 1 point on a share nine times in ten, but another choice of orbitals often changes a share by 10 to 60% of itself, and typically moves a centre by 0.1 eV, or by 0.3 for an early metal's d and 0.7 for a metal's p."}, "notes": ["Our DFT code projects the states on free atoms' orbitals, made orthogonal by Löwdin's method, and our own script averages over energy, so counts and shares are approximate.", "A shell's centre is the mean energy of the middle 80% of its filled states, over all its element's atoms, and its marks are the means around their 10% and 90% points. Its count includes its share of the bonds, so a formally empty shell has one too.", "Energies are from the Fermi level, and states are counted down to −17 eV. A shell may have gaps between its marks, so its centre is a mean and needn't be a level. Weight in a distant band can pull a mark far out, and the centre too.", "Densities of states are of both spins, and are converged to about 5%, except beside narrow peaks and in dips. Those at the Fermi level are averaged over about 0.1 eV, so beside a steep edge they take in its tail.", "The rest of the states lies in shells that aren't named, such as most elements' outer s, or in no orbital, as between the atoms. Most metals' empty p shells aren't projected on, so their neighbours' counts and shares take in part of that weight.", "The d shell of Sc is wide enough to take in part of the neighbours' states, so its weight in the filled states and at the Fermi level can be too high.", "These states are calculated without spin–orbit coupling, which would split Sn 5p.", "The remaining notes are on the crystal's structure and ground state.", "r²SCAN can give a metal moments that are too large, or that the real one lacks, and can choose the wrong order."], "values": {"filled_shells": {"Sc 3d": {"electrons_per_atom": 1.9, "centre_eV": -1.57, "lower_mark_eV": -4.6, "upper_mark_eV": -0.4}, "Sn 5s": {"electrons_per_atom": 1.4, "centre_eV": -7.77, "lower_mark_eV": -8.5, "upper_mark_eV": -5.8}, "Sn 5p": {"electrons_per_atom": 3.5, "centre_eV": -2.39, "lower_mark_eV": -4.0, "upper_mark_eV": -1.1}, "Si 3p": {"electrons_per_atom": 3.5, "centre_eV": -2.68, "lower_mark_eV": -4.1, "upper_mark_eV": -1.7}}, "states_at_the_fermi_level_per_eV_per_atom": 0.45, "mean_states_per_eV_per_atom_in_ranges_from_the_fermi_level": {"−1.5 to 0 eV": 0.61, "−0.3 to 0 eV": 0.38, "0 to 0.3 eV": 0.77, "0 to 1.5 eV": 0.92}, "shares_at_the_fermi_level_percent": {"Sc 3d": 83, "Sn 5p": 7, "Si 3p": 1, "the rest": 9}, "states_at_the_fermi_level_per_eV_per_atom_of_its_element": {"Sc 3d": 0.56, "Sn 5s": 0.002, "Sn 5p": 0.14, "Si 3p": 0.058}}, "structure": {"cell": {"a": 7.64, "c": 4.035}, "sites": [["Sc", "3f", 0.2427, 0, 0], ["Sc", "3g", 0.5995, 0, 0.5], ["Sn", "2c", "1/3", "2/3", 0], ["Si", "1b", 0, 0, 0.5]], "relaxed_in": "r²SCAN", "starting_structure": "a calculated one from the Alexandria database"}, "ground_state": {"method": "r²SCAN", "program": "our DFT code", "energy_above_hull_meV_per_atom": 5, "magnetic_order": "ferromagnetic"}, "notes_on_the_results": {"notes": ["Within 1.5 eV of the Fermi level the density of states, per eV and atom and averaged over about 0.1 eV, is highest (1.37) at +1.00 eV. It stays above half of that from +0.12 to +1.18 eV. Within 1.5 eV of the Fermi level it is lowest (0.36) at −0.10 eV."]}, "run_times": {"this_property": ["Our DFT code, r²SCAN single point with density of states (9 atoms, 324 k-points, 1,600-point k-mesh for the density of states, spin-polarised): 54 s on 16 vCPUs (AMD EPYC)."]}}